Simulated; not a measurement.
{"formula": "Nb5Si3", "space_group": "I4/mcm", "property": "core-level binding energy in X-ray photoemission", "of": {"line": "Si 2p3/2"}, "method": {"name": "HSE06 without the valence electrons' spin–orbit coupling, with a core electron lifted to the Fermi level on one atom in a supercell of 64 atoms, and the valence electrons relaxed (ΔSCF)", "program": "dft", "known_error": "In our tests without moments, this calculation in HSE06 missed 25 measured lines of B to Ti by 0.45 eV on average, mostly on the low side."}, "notes": ["The sites of Si are numbered as the structure lists them, and a value without a site is the mean over its atoms.", "The energies are the calculation's own, with no measured line to set their scale. In the supercell, the DFT code's search for a lower state of the electrons was off. Satellites, vibrations and surfaces are left out."], "caution": "The crystal's structure or ground state is in some doubt; see the notes after the results.", "structure": {"cell": {"a": 6.586, "c": 11.882}, "sites": [["Nb", "4c", 0, 0, 0], ["Nb", "16l", 0.1665, 0.6665, 0.1487], ["Si", "4a", 0, 0, 0.25], ["Si", "8h", 0.3713, 0.8713, 0]], "relaxed_in": "r²SCAN", "starting_structure": "a measured one from the Crystallography Open Database"}, "values": {"binding_energy_from_the_fermi_level_eV": 98.98, "binding_energy_from_the_fermi_level_by_site_eV": {"Si1": 99.07, "Si2": 98.94}, "counted_from": "the Fermi level"}, "ground_state": {"method": "r²SCAN", "program": "dft", "energy_above_hull_meV_per_atom": 0, "magnetic_order": "none"}, "notes_on_the_results": {"notes": ["The same calculation in plain r²SCAN gives a mean of 100.58 eV. Part of that difference is the core's own, and alike in all of the element's crystals.", "The remaining notes are on the crystal's structure and ground state.", "Learned potentials relaxed some other structures of this formula and put them higher, and DFT didn't calculate them, so one may still be lower."]}, "run_times": {"this_property": ["HSE06 single point (16 atoms, 144 k-points): 3.0 min on 16 vCPUs (AMD EPYC).", "HSE06 ΔSCF core-level binding energy from a ground state and a spin-polarised core-hole run, 2 runs (64 atoms, 36 k-points): 54 to 89 min each on 32 vCPUs (Intel Xeon).", "r²SCAN single point (16 atoms, 144 k-points): 10 s on 4 vCPUs (AMD EPYC).", "r²SCAN ΔSCF core-level binding energy from a ground state and a spin-polarised core-hole run, 2 runs (64 atoms, 36 k-points): 2.5 to 3.4 min each on 16 vCPUs (AMD EPYC).", "Together these used 79 vCPU-hours."]}}